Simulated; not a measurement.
{"formula": "Ag3InGa2", "space_group": "Pmmn", "property": "electric field gradients and quadrupole couplings", "method": {"name": "r²SCAN", "program": "dft", "known_error": "In our tests on 74 crystals, 83 quadrupole couplings of various elements lay typically 10% from the measured ones, and within 25% four times in five, though small ones can be far off."}, "notes": ["The gradients are for atoms at rest. Vzz is the tensor's principal value of largest size. A coupling is the size of eQVzz/h, for the isotope's tabulated quadrupole moment Q (Stone, IAEA, INDC(NDS)-0833, 2021). A site's number counts its element's sites in the structure's order.", "Spin–orbit coupling is left out, which can move the gradients at and beside In. In our tests it moved some heavy elements' by next to nothing, and Bi's in Bi₂Se₃ by over half."], "caution": "Some of these results are doubtful; see the notes after them.", "values": {"sites": {"Ag1": {"Vzz_1e21_V_per_m2": -3.29, "asymmetry": 0.19}, "Ag2": {"Vzz_1e21_V_per_m2": -2.74, "asymmetry": 0.44}, "In": {"Vzz_1e21_V_per_m2": -11.2, "asymmetry": 0.33, "isotope": "115In", "quadrupole_coupling_size_MHz": 209, "highest_NQR_line_MHz": 34.6}, "Ga": {"Vzz_1e21_V_per_m2": -5.1, "asymmetry": 0.69, "Vzz_axis": "along c (towards a neighbouring Ag)", "isotope": "69Ga", "quadrupole_coupling_size_MHz": 21.1, "highest_NQR_line_MHz": 11.4}}}, "structure": {"origin_choice": 2, "cell": {"a": 3.948, "b": 9.939, "c": 5.579}, "sites": [["Ag", "2a", 0.25, 0.25, 0.1341], ["Ag", "4e", 0.25, 0.5788, 0.127], ["In", "2a", 0.25, 0.25, 0.6324], ["Ga", "4e", 0.25, 0.5768, 0.6362]], "relaxed_in": "r²SCAN", "starting_structure": "a calculated one from the Alexandria database"}, "ground_state": {"method": "r²SCAN", "program": "dft", "energy_above_hull_meV_per_atom": 62, "magnetic_order": "none"}, "notes_on_the_results": {"notes": ["By Löwdin's projections, Ga's p orbital along the axis of Vzz holds 0.90 electrons, and the two across it 0.69 each on average. These counts move charge from anions to cations, so they compare only between sites with like neighbours, and to about 0.03 electron. In our tests such counts followed large changes of a gradient, but not always those of about 10%.", "At Ag1, Ag2 and In, a coarser mesh of k-points may change the gradient by up to a quarter, or by 0.04 × 10²¹ V/m² where it is small."]}, "run_times": {"this_property": ["r²SCAN single point with electric field gradients (12 atoms, 880 k-points): 19 s on 16 vCPUs (AMD EPYC).", "r²SCAN single point with electric field gradients (12 atoms, 400 k-points): 53 s on 4 vCPUs (Intel Xeon).", "r²SCAN single point (12 atoms, 392 k-points): 67 s on 4 vCPUs (Intel Xeon).", "Together these used 13 vCPU-minutes."]}}